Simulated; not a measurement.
{"material": "amorphous Si₀.₈Hf₀.₂O₂ on InGaAs₂", "family": "amorphous insulators on silicon, germanium and other cubic channels", "design": {"channel": "InGaAs2", "host": "Si", "guest": "Hf", "share": 0.2, "nitrogen": 0}, "what": "one cell of amorphous Si₀.₈Hf₀.₂O₂", "formula": "Hf7O70Si28", "method": "Quenched from the melt with the learned potential PET-MAD, which also gave the vibrations, and relaxed with its cell in r²SCAN (our DFT code). The gap with vibrations is from one snapshot, so its difference from the gap at rest is noisy. A gap is at Γ. It passes over one filled level for every 20 anions, and up to as many empty ones that are spread over fewer than ten atoms. The optical permittivity is from r²SCAN in VASP.", "check_against_measurements": {"summary": "This method failed its check, against internal photoemission from one group on 12 channels and photoemission from seven groups on silicon. Between channels, a change in the insulator's conduction edge over the channel's valence edge was 0.68 eV off (root mean square), where 0.5 was allowed and predicting no change gives 0.70. A change of insulator was 0.69 eV off for electrons, against 0.64, and 0.87 for holes, against 0.92. Without silica, both were about twice as far off as predicting no change. Against internal photoemission, the conduction edges of insulators other than silica lay 0.5 eV too low on silicon, on average, and 0.5 eV too high on germanium. Barriers for holes were 0.7 eV too high on average, and Al₂O₃'s and HfO₂'s on silicon 0.9 to 2.3 eV too high. Nine of the alloy channels weren't compared, SiGe among them. The channel's gap, which the barrier for electrons subtracts, is unchecked, as are the density, the permittivity and the bonds.", "properties": {}}, "caveats": ["By our own rule, a cell is partly crystallised if its cations' strongest Bragg peak is over half a perfect crystal's. Glassy ones have 0.15 to 0.4 of it, and some lie between.", "The hybrid's gaps of these glasses can miss those of real films by about 2 eV either way. Silica's is 9.9 eV against a measured 8.9 (Afanas'ev and Stesmans, 2000)."], "quench_ps": 13.8, "partly_crystallised": false, "density_g_cm3": 3.266, "optical_permittivity_zz": 2.364, "gap_ev": {"r2scan": 5.84, "hse06": 6.98, "dielectric_dependent_pbe0": 8.987, "dielectric_dependent_pbe0_with_vibrations": 9.747}, "cations": {"Hf": {"anions_around": 5.0, "median_bond_angstrom": 1.994}, "Si": {"anions_around": 4.0, "median_bond_angstrom": 1.621}}, "largest_force_left_ev_angstrom": 0.02, "structure_from_learned_potential": {"lattice_angstrom": [[11.746, 0.0, 0.0], [0.0, 11.746, 0.0], [0.0, 0.0, 11.746]], "sites_fractional": [["O", 0.1219, 0.3254, 0.7664], ["O", 0.057, 0.1758, 0.3799], ["O", 0.0345, 0.3042, 0.9896], ["O", 0.3382, 0.8191, 0.79], ["O", 0.9312, 0.2869, 0.52], ["O", 0.6146, 0.4694, 0.4669], ["Si", 0.4888, 0.418, 0.4934], ["Si", 0.9121, 0.4148, 0.4665], ["Si", 0.7331, 0.6586, 0.2742], ["Si", 0.4591, 0.0097, 0.993], ["Si", 0.0826, 0.7096, 0.9425], ["Hf", 0.0636, 0.6645, 0.4737], ["Si", 0.7188, 0.0808, 0.3354], ["O", 0.183, 0.0261, 0.4831], ["O", 0.1875, 0.2292, 0.5617], ["O", 0.9004, 0.9709, 0.8785], ["Si", 0.3535, 0.2294, 0.8771], ["O", 0.8376, 0.1537, 0.7343], ["O", 0.4473, 0.0005, 0.6932], ["Si", 0.4591, 0.8892, 0.7723], ["O", 0.8233, 0.7475, 0.216], ["O", 0.3253, 0.2299, 0.7358], ["Si", 0.9431, 0.1651, 0.4562], ["Hf", 0.2947, 0.674, 0.0686], ["O", 0.0185, 0.4996, 0.4478], ["O", 0.6749, 0.6299, 0.6181], ["O", 0.3461, 0.6067, 0.7161], ["O", 0.7645, 0.6325, 0.4077], ["O", 0.7555, 0.5392, 0.2056], ["O", 0.0365, 0.9769, 0.061], ["Si", 0.8998, 0.2816, 0.0142], ["Si", 0.9131, 0.0099, 0.0092], ["O", 0.8352, 0.1324, 0.3803], ["Si", 0.6494, 0.7662, 0.6411], ["O", 0.8209, 0.9324, 0.0799], ["O", 0.2282, 0.9392, 0.2464], ["O", 0.2141, 0.6343, 0.5335], ["O", 0.4435, 0.353, 0.3787], ["Si", 0.7178, 0.2187, 0.737], ["O", 0.4565, 0.1884, 0.2306], ["O", 0.0604, 0.8389, 0.4657], ["O", 0.7358, 0.3559, 0.7198], ["O", 0.4352, 0.1422, 0.4616], ["Si", 0.112, 0.2558, 0.8877], ["O", 0.1987, 0.5536, 0.1321], ["O", 0.6124, 0.8195, 0.5214], ["O", 0.9734, 0.667, 0.611], ["Hf", 0.9671, 0.0483, 0.7501], ["O", 0.8194, 0.5519, 0.8116], ["O", 0.9825, 0.4994, 0.2072], ["Hf", 0.4753, 0.1572, 0.6202], ["O", 0.9923, 0.7544, 0.8537], ["O", 0.6161, 0.7303, 0.2782], ["Si", 0.3232, 0.686, 0.8237], ["O", 0.6777, 0.1628, 0.2339], ["O", 0.823, 0.4781, 0.5506], ["O", 0.8438, 0.3444, 0.9068], ["O", 0.5461, 0.791, 0.7274], ["O", 0.0748, 0.1313, 0.8449], ["O", 0.6439, 0.2122, 0.8587], ["Si", 0.3044, 0.5525, 0.5966], ["O", 0.0749, 0.7025, 0.247], ["O", 0.8798, 0.1452, 0.0231], ["O", 0.3928, 0.1065, 0.9199], ["O", 0.4122, 0.5317, 0.5152], ["O", 0.4805, 0.3298, 0.5972], ["Si", 0.4047, 0.2227, 0.354], ["Si", 0.2191, 0.3062, 0.6702], ["Si", 0.7148, 0.5518, 0.5107], ["Si", 0.7635, 0.4297, 0.8339], ["O", 0.4511, 0.3226, 0.8965], ["O", 0.4463, 0.9285, 0.3034], ["Hf", 0.0904, 0.8745, 0.1854], ["Si", 0.857, 0.4437, 0.219], ["O", 0.5062, 0.922, 0.8995], ["Si", 0.0672, 0.5933, 0.1586], ["O", 0.9682, 0.0568, 0.5434], ["Si", 0.8344, 0.8839, 0.207], ["O", 0.0723, 0.9345, 0.6727], ["O", 0.6279, 0.0382, 0.4248], ["O", 0.2504, 0.4298, 0.6261], ["Hf", 0.5886, 0.8762, 0.3696], ["O", 0.1606, 0.7851, 0.0369], ["O", 0.2674, 0.2059, 0.3475], ["Si", 0.3539, 0.8974, 0.2094], ["O", 0.7326, 0.9463, 0.28], ["O", 0.3752, 0.9457, 0.081], ["O", 0.638, 0.1622, 0.6417], ["O", 0.3533, 0.7589, 0.1944], ["O", 0.9516, 0.9201, 0.2659], ["O", 0.0163, 0.6271, 0.0317], ["Si", 0.076, 0.9542, 0.5372], ["O", 0.5578, 0.0661, 0.0704], ["O", 0.1938, 0.6553, 0.8765], ["O", 0.2387, 0.2622, 0.9415], ["Si", 0.5843, 0.3137, 0.9336], ["Si", 0.5689, 0.1774, 0.1514], ["Hf", 0.8818, 0.6918, 0.7434], ["O", 0.5887, 0.2853, 0.0687], ["O", 0.6446, 0.4349, 0.9072], ["O", 0.7688, 0.8073, 0.6981], ["O", 0.3975, 0.6567, 0.9372], ["O", 0.8493, 0.3899, 0.3449], ["O", 0.8506, 0.3423, 0.1271], ["Si", 0.1797, 0.1585, 0.4413]]}, "structure_after_r2scan": {"lattice_angstrom": [[12.157, 0.065, 0.087], [0.065, 11.425, 0.063], [0.087, 0.063, 11.554]], "sites_fractional": [["O", 0.137, 0.3499, 0.7641], ["O", 0.0542, 0.1821, 0.3763], ["O", 0.0349, 0.3229, 0.9815], ["O", 0.3455, 0.8128, 0.7943], ["O", 0.9258, 0.2834, 0.525], ["O", 0.6169, 0.4618, 0.4586], ["Si", 0.4924, 0.4215, 0.4923], ["Si", 0.9061, 0.4144, 0.4696], ["Si", 0.7348, 0.663, 0.2718], ["Si", 0.458, 0.0113, 0.001], ["Si", 0.0864, 0.7092, 0.9504], ["Hf", 0.0676, 0.6588, 0.4673], ["Si", 0.7178, 0.0909, 0.3328], ["O", 0.1764, 0.0249, 0.4777], ["O", 0.1739, 0.2252, 0.5666], ["O", 0.9194, 0.9682, 0.8773], ["Si", 0.3526, 0.2353, 0.8761], ["O", 0.8301, 0.1437, 0.7364], ["O", 0.4493, 0.9996, 0.6999], ["Si", 0.4622, 0.8844, 0.7794], ["O", 0.8293, 0.7508, 0.2213], ["O", 0.325, 0.2303, 0.7327], ["Si", 0.9406, 0.1651, 0.4505], ["Hf", 0.2906, 0.6588, 0.0715], ["O", 0.0127, 0.4945, 0.4497], ["O", 0.6572, 0.6215, 0.6159], ["O", 0.3317, 0.599, 0.713], ["O", 0.7577, 0.6342, 0.4077], ["O", 0.7589, 0.5415, 0.2014], ["O", 0.0428, 0.9707, 0.0668], ["Si", 0.9066, 0.2877, 0.0084], ["Si", 0.9269, 0.0083, 0.01], ["O", 0.8334, 0.1369, 0.3768], ["Si", 0.6491, 0.7617, 0.6418], ["O", 0.8309, 0.9369, 0.0803], ["O", 0.2279, 0.9301, 0.2554], ["O", 0.2177, 0.6323, 0.5182], ["O", 0.4383, 0.3567, 0.3813], ["Si", 0.714, 0.2118, 0.7351], ["O", 0.4553, 0.1877, 0.2357], ["O", 0.0615, 0.8373, 0.4546], ["O", 0.7343, 0.3519, 0.7151], ["O", 0.4247, 0.1404, 0.4679], ["Si", 0.1164, 0.2717, 0.8827], ["O", 0.1935, 0.5415, 0.1434], ["O", 0.6151, 0.8245, 0.5218], ["O", 0.981, 0.6678, 0.6108], ["Hf", 0.9702, 0.0559, 0.745], ["O", 0.8197, 0.5532, 0.8045], ["O", 0.98, 0.4918, 0.2131], ["Hf", 0.48, 0.1566, 0.6223], ["O", 0.0002, 0.7508, 0.8576], ["O", 0.6223, 0.7386, 0.2704], ["Si", 0.3229, 0.6767, 0.8259], ["O", 0.6752, 0.1752, 0.2298], ["O", 0.8181, 0.4807, 0.5527], ["O", 0.8423, 0.3432, 0.9012], ["O", 0.5518, 0.7888, 0.7339], ["O", 0.0733, 0.15, 0.8314], ["O", 0.6369, 0.2107, 0.8569], ["Si", 0.3084, 0.5535, 0.584], ["O", 0.0721, 0.6925, 0.2626], ["O", 0.899, 0.1475, 0.0198], ["O", 0.3952, 0.1124, 0.9262], ["O", 0.4232, 0.5434, 0.5131], ["O", 0.4874, 0.3326, 0.6004], ["Si", 0.3982, 0.2241, 0.3581], ["Si", 0.2233, 0.3081, 0.6639], ["Si", 0.7087, 0.5478, 0.5091], ["Si", 0.7618, 0.4294, 0.8281], ["O", 0.4491, 0.3299, 0.8879], ["O", 0.4408, 0.9164, 0.313], ["Hf", 0.0903, 0.8712, 0.2009], ["Si", 0.8559, 0.4428, 0.2194], ["O", 0.5023, 0.9174, 0.9092], ["Si", 0.0669, 0.5844, 0.1677], ["O", 0.966, 0.0524, 0.5371], ["Si", 0.8388, 0.8907, 0.2115], ["O", 0.0688, 0.9311, 0.6703], ["O", 0.6223, 0.0509, 0.4186], ["O", 0.2646, 0.4211, 0.5967], ["Hf", 0.5883, 0.8824, 0.3683], ["O", 0.1607, 0.7793, 0.0511], ["O", 0.2645, 0.2122, 0.3502], ["Si", 0.3511, 0.89, 0.2171], ["O", 0.735, 0.9532, 0.2804], ["O", 0.3736, 0.952, 0.0918], ["O", 0.6385, 0.1542, 0.6388], ["O", 0.3513, 0.7493, 0.1926], ["O", 0.9504, 0.9273, 0.2722], ["O", 0.02, 0.6242, 0.04], ["Si", 0.0734, 0.9513, 0.5325], ["O", 0.5567, 0.065, 0.0757], ["O", 0.1979, 0.6546, 0.887], ["O", 0.2381, 0.2667, 0.9399], ["Si", 0.578, 0.3185, 0.9278], ["Si", 0.5645, 0.182, 0.1535], ["Hf", 0.8908, 0.695, 0.7443], ["O", 0.5742, 0.2926, 0.0662], ["O", 0.645, 0.4381, 0.9014], ["O", 0.7689, 0.7969, 0.6918], ["O", 0.3929, 0.6357, 0.938], ["O", 0.8445, 0.3882, 0.3479], ["O", 0.8524, 0.3423, 0.124], ["Si", 0.1729, 0.1622, 0.4395]]}, "run_times": ["r²SCAN and HSE06 on the channel's crystal in our DFT code (8 atoms): 279 s on 16 vCPUs (AMD EPYC).", "melt, quench and vibrations of the glass with PET-MAD, 6 runs (105 atoms): 878 to 936 s each on 4 vCPUs (Intel Xeon).", "r²SCAN relaxation of the glass in our DFT code, 6 runs (105 atoms): 92 to 231 s each on 16 vCPUs (AMD EPYC, Intel Xeon).", "levels of the glass in our DFT code, once with HSE06 and twice with dielectric-dependent PBE0, 6 runs (105 atoms): 227 to 608 s each on 16 vCPUs (AMD EPYC, Intel Xeon).", "melt and quench of the insulator on the channel with PET-MAD, 10 runs (250 atoms): 634 to 1,808 s each on 16 vCPUs (AMD EPYC, Intel Xeon).", "r²SCAN relaxation of the stack in our DFT code, 10 runs (250 atoms): 285 to 564 s each on 16 vCPUs (AMD EPYC, Intel Xeon)."]}